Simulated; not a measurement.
{"formula": "Na3PaF8", "space_group": "I4/mmm", "property": "phonon spectrum", "method": {"name": "harmonic phonons by finite displacements in r²SCAN", "program": "The DFT code for the forces and phonopy 4.13 for the interpolation, with our own scripts for the force constants and sums", "known_error": "In our tests of r²SCAN on insulators without moments, the highest optical frequency at Γ, without any longitudinal shift, was typically 1.3% from the measured one (91 crystals) and the entropy at 298 K 1.2% (62), with nine in ten within about 6 and 4%, but one soft polar mode was 30% too low."}, "notes": ["The force constants are from frozen waves at 4 distinct wavevectors, on a superlattice that is at least 10 Å across.", "The LO–TO splitting is from Born charges and ε∞ found by perturbation theory with r²SCAN.", "The sums over the modes are given whether or not the crystal survives to each temperature, and leave out anharmonicity and thermal expansion.", "An instability between the calculated wavevectors could be missed, as could a weak one to a uniform strain.", "The Debye temperature is that of a Debye spectrum with the same mean frequency, and can lie far from the usual one, which rests on the sound waves.", "The dispersion's lines are in the reciprocal axes of the conventional cell, and run from Γ up to the wave that doubles the primitive cell. A point with * is interpolated, which is least sure for the lowest branches, and can make a real mode imaginary. At ζ = 0 the longitudinal modes have their shift for that direction.", "Wavevectors q are in the reciprocal axes of the conventional cell.", "The vibrations are calculated without spin–orbit coupling, which can shift them with such heavy atoms.", "The remaining notes are on the crystal's structure and ground state.", "Few compounds of Pa have been made, so a missing competing phase is likelier than usual.", "Where empty 5f levels set the gap, that in r²SCAN can be far narrower than a hybrid functional's, and we haven't tested it against measurement.", "With spin–orbit coupling a gap in r²SCAN is usually too narrow, so it needn't be nearer the real one than the gap without."], "structure": {"cell": {"a": 5.423, "c": 10.817}, "sites": [["Na", "2a", 0, 0, 0], ["Na", "4d", 0, 0.5, 0.25], ["Pa", "2b", 0, 0, 0.5], ["F", "16m", 0.2351, 0.2351, 0.3822]], "relaxed_in": "r²SCAN", "starting_structure": "a measured one from the Crystallography Open Database"}, "values": {"has_imaginary_modes": false, "highest_frequency_cm-1": 543, "optical_frequencies_at_gamma_cm-1": [60, 63, 86, 117, 117, 144, 160, 160, 181, 183, 183, 190, 190, 203, 213, 237, 237, 250, 250, 254, 294, 299, 299, 325, 341, 344, 369, 394, 394, 398, 398, 431, 542], "frequencies_at_zone_boundary_cm-1": {"q = (0, 0, 1)": [44, 44, 51, 78, 78, 94, 98, 105, 142, 162, 162, 164, 164, 178, 193, 193, 212, 222, 230, 230, 245, 245, 286, 311, 311, 316, 324, 335, 349, 356, 369, 369, 430, 430, 516, 543], "q = (1/2, 0, 1/2)": [47, 66, 76, 95, 101, 109, 111, 129, 163, 166, 175, 177, 180, 182, 187, 192, 220, 222, 228, 249, 254, 276, 287, 287, 302, 315, 322, 338, 339, 341, 384, 388, 410, 432, 492, 537], "q = (1/2, 1/2, 0)": [60, 78, 83, 90, 123, 125, 134, 162, 165, 172, 178, 184, 187, 188, 190, 191, 199, 241, 250, 265, 278, 278, 282, 284, 290, 299, 305, 313, 359, 367, 395, 400, 408, 430, 445, 531]}, "dispersion_cm-1": {"(ζ, 0, 0)": {"ζ = 0": [0, 0, 0, 60, 63, 86, 117, 117, 144, 160, 161, 181, 183, 183, 190, 203, 206, 213, 237, 250, 250, 254, 279, 294, 299, 309, 325, 341, 344, 369, 394, 394, 398, 431, 504, 542], "ζ = 1/2*": [48, 61, 66, 93, 103, 110, 111, 132, 167, 168, 174, 176, 180, 182, 188, 191, 221, 225, 227, 246, 248, 283, 287, 288, 300, 308, 328, 332, 339, 358, 365, 396, 399, 448, 487, 537], "ζ = 1": [44, 44, 51, 78, 78, 94, 98, 105, 142, 162, 162, 164, 164, 178, 193, 193, 212, 222, 230, 230, 245, 245, 286, 311, 311, 316, 324, 335, 349, 356, 369, 369, 430, 430, 516, 543]}, "(ζ, ζ, 0)": {"ζ = 0": [0, 0, 0, 60, 63, 86, 117, 117, 144, 160, 161, 181, 183, 183, 190, 203, 206, 213, 237, 250, 250, 254, 279, 294, 299, 309, 325, 341, 344, 369, 394, 394, 398, 431, 504, 542], "ζ = 1/4*": [41, 55, 77, 84, 105, 112, 120, 140, 160, 161, 170, 174, 174, 186, 188, 196, 203, 239, 244, 253, 253, 257, 280, 296, 303, 310, 315, 326, 334, 385, 395, 399, 400, 411, 486, 537], "ζ = 1/2": [60, 78, 83, 90, 123, 125, 134, 162, 165, 172, 178, 184, 187, 188, 190, 191, 199, 241, 250, 265, 278, 278, 282, 284, 290, 299, 305, 313, 359, 367, 395, 400, 408, 430, 445, 531]}, "(0, 0, ζ)": {"ζ = 0": [0, 0, 0, 60, 63, 86, 117, 117, 144, 160, 160, 181, 183, 183, 190, 190, 213, 235, 237, 237, 250, 250, 294, 299, 299, 306, 325, 341, 344, 369, 394, 394, 398, 398, 516, 542], "ζ = 1/2*": [29, 29, 57, 67, 85, 90, 99, 99, 143, 161, 161, 173, 173, 180, 193, 193, 213, 230, 237, 237, 242, 242, 295, 303, 306, 306, 320, 346, 351, 358, 376, 376, 420, 420, 516, 542], "ζ = 1": [44, 44, 51, 78, 78, 94, 98, 105, 142, 162, 162, 164, 164, 178, 193, 193, 212, 222, 230, 230, 245, 245, 286, 311, 311, 316, 324, 335, 349, 356, 369, 369, 430, 430, 516, 543]}}, "density_of_states": {"bin_width_cm-1": 40, "percent_of_modes": [1, 7, 11, 5, 21, 7, 10, 13, 8, 7, 5, 2, 2, 3]}, "mean_frequency_cm-1": 244, "mean_frequency_by_element_cm-1": {"Na": 180, "Pa": 153, "F": 279}, "debye_temperature_of_the_mean_frequency_K": 467, "widest_gap_cm-1": 15, "branch_groups": [{"branches": 35, "range_cm-1": [0, 516], "kinetic_energy_percent": {"F": 66, "Na": 26}}, {"branches": 1, "range_cm-1": [531, 543], "kinetic_energy_percent": {"F": 99}}], "zero_point_energy_meV_per_atom": 45.3, "vibrational_free_energy_meV_per_atom": {"50 K": 45, "100 K": 43, "200 K": 29, "298 K": 6, "600 K": -104, "1000 K": -308}, "vibrational_entropy_J_per_K_mol_atoms": {"50 K": 2.2, "100 K": 7.4, "200 K": 18.1, "298 K": 26.3, "600 K": 42.5, "1000 K": 54.9}, "isochoric_heat_capacity_J_per_K_mol_atoms": {"50 K": 4.4, "100 K": 11.3, "200 K": 19.0, "298 K": 21.8, "600 K": 24.1, "1000 K": 24.6}, "isochoric_specific_heat_at_298_K_J_per_g_K": 0.58, "mean_on_site_force_constant_N_per_m": {"Na": 47, "Pa": 561, "F": 104}, "rms_displacement_along_one_axis_at_298_K_Å": {"Na": 0.122, "Pa": 0.082, "F": 0.125}, "rms_displacement_along_one_axis_at_0_K_Å": {"Na": 0.067, "Pa": 0.03, "F": 0.066}, "rms_displacement_by_axis_at_298_K_Å": {"Na": {"c": 0.123, "perpendicular to c": 0.121}, "Pa": {"c": 0.082, "perpendicular to c": 0.082}, "F": {"c": 0.125, "perpendicular to c": 0.125}}}, "ground_state": {"method": "r²SCAN", "program": "dft", "energy_above_hull_meV_per_atom": 0, "magnetic_order": "none"}, "notes_on_the_results": {"notes": ["The optical frequencies at Γ are without the shift of the longitudinal modes, which takes none above the highest.", "The zone's boundary is listed only where a wave doubles the cell. The softest mode there has 62% of its kinetic energy on Pa and 32% on F, and moves the atoms mostly perpendicular to c."]}, "run_times": {"this_property": ["r²SCAN single point, 11 runs (12 atoms, 128 k-points): 11 to 40 s each on 4 vCPUs (AMD EPYC), summing to 6.5 min.", "r²SCAN single point, 21 runs (24 atoms, 64 k-points): 14 to 32 s each on 16 vCPUs (AMD EPYC), summing to 8.1 min.", "r²SCAN DFPT permittivity and Born charges with their ground state (12 atoms, 75 k-points): 30 s on 16 vCPUs (AMD EPYC).", "phonopy, phonon spectrum and thermal properties from given force constants (12 atoms): 10 s on 4 vCPUs (Intel Xeon).", "phonopy, phonon density of states from given force constants (12 atoms): 5 s on 4 vCPUs (Intel Xeon).", "phonopy, phonon dispersion from given force constants (12 atoms): 2 s on 4 vCPUs (Intel Xeon).", "Together these used 2.7 vCPU-hours."]}}